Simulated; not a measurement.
{"formula": "HfZrS", "space_group": "P3m1", "property": "relaxed structure and formation energy", "method": {"name": "r²SCAN", "program": "dft", "known_error": "On compounds other than oxides and halides in our tests, it missed measured formation enthalpies by 0.06 eV per atom and volumes by 1.6% on average. Its competing phases and elements may have used any of our builds. Put on one zero, their energies agreed within 0.13 meV per atom in nine of ten, but about one magnetic run in fifty ended in another state."}, "notes": ["A learned potential took the relaxation's first steps, and DFT finished it. No distortion of lower symmetry was looked for, except any that an order of spins or orbitals brings, so the crystal may be unstable against one.", "The values with spin–orbit coupling rest on a further run, with no atom moved. All the others leave it out.", "The hull is built from a list of measured and predicted phases of these elements, in the same method. Most of those were relaxed by a learned potential and then loosely by DFT, which in a few left the potential's cell as it was.", "In our tests the cohesive energies of 22 transition metals missed by 0.4 eV per atom on average, and a compound carries its elements' errors in proportion.", "The states at the Fermi level are averaged over about 0.1 eV.", "The formation energy is relative to hcp Hf, ω-Zr (lower in r²SCAN than its usual form) and orthorhombic S₈.", "Our list of phases has no other structure of this formula, so none was compared."], "values": {"formation_energy_eV_per_atom": -1.193, "energy_above_hull_meV_per_atom": 47, "cohesive_energy_eV_per_atom": 6.2, "band_gap_eV": 0.0, "states_at_fermi_level_per_eV_per_atom": 0.28, "unenhanced_sommerfeld_coefficient_mJ_per_K2_per_mol_of_atoms": 0.65, "density_g_per_cm3": 8.43, "volume_Å3_per_atom": 19.81, "magnetic_order": "none", "formation_energy_with_spin_orbit_eV_per_atom": -1.193, "band_gap_with_spin_orbit_eV": 0.0, "states_at_fermi_level_with_spin_orbit_per_eV_per_atom": 0.28, "dimensions_of_bonding": 3, "is_polar": true, "nearest_neighbours_Å": {"Hf–S": 2.58, "Zr–S": 2.6}, "neighbours": {"Hf": "3 S at 2.58 Å, 3 Zr at 3.13 Å and 6 Hf at 3.47 Å", "Zr": "3 S at 2.60 Å, 3 Hf at 3.13 Å and 6 Zr at 3.47 Å", "S": "3 Hf at 2.58 Å and 3 Zr at 2.60 Å [SHf₃Zr₃ octahedron, angles 84 to 96°]"}, "lowest_mixture_of_other_formulas": [{"formula": "ZrS", "space_group": "P-6m2", "share_of_atoms": 0.667, "formation_energy_eV_per_atom": -1.859, "structure_is_by_analogy": true}, {"formula": "Hf", "share_of_atoms": 0.333}], "energy_above_that_mixture_meV_per_atom": 47}, "structure": {"cell": {"a": 3.475, "c": 5.682}, "sites": [["Hf", "1a", 0, 0, 0], ["Zr", "1b", "1/3", "2/3", 0.4222], ["S", "1c", "2/3", "1/3", 0.7144]], "relaxed_in": "r²SCAN", "before_relaxation": {"source": "a calculated one from the Alexandria database", "space_group": "P3m1", "cell": {"a": 3.494, "c": 5.659}, "sites": [["Hf", "1a", 0, 0, 0], ["Zr", "1b", "1/3", "2/3", 0.4271], ["S", "1c", "2/3", "1/3", 0.7172]]}}, "notes_on_the_results": {"notes": ["Through its 3 S, Hf shares edges with 3 Zr, and corners with 6 Hf (Hf–S–Hf 85°) and 3 Zr. Through its 3 S, Zr shares edges with 3 Hf, and corners with 3 Hf and 6 Zr (Zr–S–Zr 84°).", "No lower state came from starting with parallel spins.", "Its electrons could fill whole bands, but these overlap the next by at least 0.82 eV."]}, "run_times": {"relaxation_and_ground_state": ["The learned potential PET-MAD, first guess at the structure, which DFT may not use (3 atoms): 11 s on 4 vCPUs (AMD EPYC).", "r²SCAN single point, 4 runs (3 atoms): from 6 s (600 k-points, light settings) to 10 s (600 k-points, spin-polarised, light settings) on 4 vCPUs, summing to 33 s.", "r²SCAN relaxation (3 atoms, 756 k-points, 5 steps): 11 s on 4 vCPUs (Intel Xeon).", "r²SCAN relaxation (3 atoms, 4,356 k-points, 6 steps): 20 s on 16 vCPUs (AMD EPYC).", "r²SCAN single point with band energies (3 atoms, 847 k-points, bands at 348 k-points): 13 s on 4 vCPUs (AMD EPYC).", "r²SCAN single point with density of states (3 atoms, 2,890 k-points): 20 s on 4 vCPUs (AMD EPYC).", "r²SCAN+SOC single point with density of states (3 atoms, 2,890 k-points): 18 s on 16 vCPUs (AMD EPYC).", "Together these used 16 vCPU-minutes."]}}